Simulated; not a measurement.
{"formula": "RhVSe4", "space_group": "Cm", "property": "band gap", "method": {"name": "HSE06, without phonons or spin–orbit coupling, but for the values that name the coupling", "program": "dft", "known_error": "In our tests on 13 compounds of Ru, Rh or Os without moments, to which it gave under 2.3 eV, HSE06's gap was always wider than the measured one, by 0.35 eV on average."}, "notes": ["HSE06's band edges were sought on its k-mesh, at points where the ground state's bands lie at or near their edges, and where its own levels pointed to a narrower gap. So a place that symmetry doesn't fix is usually taken from those bands, and is only rough.", "The change that spin–orbit coupling makes to the gap is from HSE06 made self-consistent with it.", "Coordinates of k are in the reciprocal axes of the conventional cell."], "values": {"band_gap_eV": 0.16, "gap_type": "indirect", "valence_top_at": "near k = (0.02, 0.11, −0.02)", "conduction_bottom_at": "zone-boundary point k = (0, 0, 0.5)", "least_direct_gap_eV": 0.38, "least_direct_gap_at": "near k = (0.01, 0.07, −0.01)", "band_gap_with_spin_orbit_eV": 0.09, "least_direct_gap_with_spin_orbit_eV": 0.32}, "structure": {"cell": {"a": 12.938, "b": 3.475, "c": 5.854, "beta": 112.71}, "sites": [["Rh", "2a", 0, 0, 0], ["V", "2a", 0.4925, 0, 0.5877], ["Se", "2a", 0.1032, 0, 0.4592], ["Se", "2a", 0.3919, 0, 0.1074], ["Se", "2a", 0.6364, 0, 0.9773], ["Se", "2a", 0.8568, 0, 0.5732]], "relaxed_in": "r²SCAN+rVV10", "starting_structure": "a guess, made by putting other elements into another crystal's structure, and relaxing or resizing it with learned potentials"}, "ground_state": {"method": "r²SCAN+rVV10", "program": "dft", "energy_above_hull_meV_per_atom": 23, "band_gap_eV": 0.0, "magnetic_order": "none"}, "run_times": {"this_property": ["HSE06 single point with band energies (6 atoms, 135 k-points, bands at 9 k-points): 32 s on 16 vCPUs (AMD EPYC).", "HSE06 single point (6 atoms, 135 k-points): 61 s on 16 vCPUs (AMD EPYC).", "HSE06 single point with band energies, 3 runs (6 atoms, 135 k-points): from 35 s (bands at 15 k-points) to 39 s (bands at 14 k-points) on 16 vCPUs (AMD EPYC), summing to 1.9 min.", "r²SCAN+SOC single point with band energies (6 atoms, 240 k-points, with a search for the band edges over many further k-points): 24 s on 16 vCPUs (AMD EPYC).", "HSE06+SOC single point with band energies, 3 runs (6 atoms, 135 k-points): from 3.6 min (bands at 15 k-points) to 4.3 min (bands at 5 k-points) on 16 vCPUs (AMD EPYC), summing to 12 min.", "r²SCAN single point, 2 runs (6 atoms): 7 s (80 k-points) and 32 s (784 k-points) on 4 vCPUs (AMD EPYC).", "r²SCAN single point with band energies, 2 runs (6 atoms, 384 k-points): 18 s (bands at 488 k-points) and 35 s (bands at 1,711 k-points) on 16 vCPUs (AMD EPYC).", "r²SCAN single point with band energies, 2 runs (6 atoms, 384 k-points): 19 s (bands at 15 k-points) and 20 s (bands at 24 k-points) on 4 vCPUs (AMD EPYC).", "Together these used 4.6 vCPU-hours."]}}